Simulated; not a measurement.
{"formula": "Y2CoGa4Ge2", "space_group": "I4/mmm", "property": "electric field gradients and quadrupole couplings", "method": {"name": "r²SCAN", "program": "dft", "known_error": "In our tests on 74 crystals, 83 quadrupole couplings of various elements lay typically 10% from the measured ones, and within 25% four times in five, though small ones can be far off."}, "notes": ["The gradients are for atoms at rest. Vzz is the tensor's principal value of largest size. A coupling is the size of eQVzz/h, for the isotope's tabulated quadrupole moment Q (Stone, IAEA, INDC(NDS)-0833, 2021)."], "caution": "Some of these results are doubtful; see the notes after them.", "structure": {"cell": {"a": 4.147, "c": 19.288}, "sites": [["Y", "4e", 0, 0, 0.1796], ["Co", "2a", 0, 0, 0], ["Ga", "8g", 0, 0.5, 0.0657], ["Ge", "4e", 0, 0, 0.3324]], "relaxed_in": "r²SCAN", "starting_structure": "a guess, made by putting other elements into another crystal's structure, and relaxing or resizing it with learned potentials"}, "values": {"sites": {"Y": {"Vzz_1e21_V_per_m2": 1.03, "asymmetry": 0.0}, "Co": {"Vzz_1e21_V_per_m2": 0.88, "asymmetry": 0.0, "isotope": "59Co", "quadrupole_coupling_size_MHz": 8.94, "highest_NQR_line_MHz": 1.92}, "Ga": {"Vzz_1e21_V_per_m2": 12.3, "asymmetry": 0.76, "Vzz_axis": "at right angles to c", "isotope": "69Ga", "quadrupole_coupling_size_MHz": 50.8, "highest_NQR_line_MHz": 27.8}, "Ge": {"Vzz_1e21_V_per_m2": 4.08, "asymmetry": 0.0, "isotope": "73Ge", "quadrupole_coupling_size_MHz": 19.3, "highest_NQR_line_MHz": 3.22}}}, "ground_state": {"method": "r²SCAN", "program": "dft", "energy_above_hull_meV_per_atom": 0, "magnetic_order": "none"}, "notes_on_the_results": {"notes": ["By Löwdin's projections, Ga's p orbital along the axis of Vzz holds 0.54 electrons, and the two across it 0.78 each on average. These counts move charge from anions to cations, so they compare only between sites with like neighbours, and to about 0.03 electron. In our tests such counts followed large changes of a gradient, but not always those of about 10%.", "At Y, Co and Ge, a coarser mesh of k-points may change the gradient by up to a quarter, or by 0.04 × 10²¹ V/m² where it is small."]}, "run_times": {"this_property": ["r²SCAN single point with electric field gradients (9 atoms, 2,352 k-points): 17 s on 16 vCPUs (AMD EPYC).", "r²SCAN single point with electric field gradients (9 atoms, 1,125 k-points): 25 s on 4 vCPUs (AMD EPYC).", "r²SCAN single point (9 atoms, 576 k-points): 23 s on 4 vCPUs (AMD EPYC).", "Together these used 7.7 vCPU-minutes."]}}